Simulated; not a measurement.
{"formula": "AlSb", "crystal": "AlSb", "space_group": "F-43m", "property": "how much a point defect lowers the lattice thermal conductivity", "of": {"defect": "O on Sb's site", "site": "4c (0.25, 0.25, 0.25)", "charge": 1, "unpaired_electrons": 0, "guest's_distance_from_that_site_in_r²SCAN_Å": 0.94, "masses_amu": {"O": 16.0, "Sb": 121.8}, "1e20_per_cm3_as_percent_of_the_atoms": 0.3}, "series": ["Defects on Sb's site in AlSb, at a charge of +1, as scatterers of heat", "O on Sb's site in AlSb, at each charge, as a scatterer of heat", "O on Sb's site in different crystals, at a charge of +1, as a scatterer of heat"], "method": {"programs": "VASP 6.6.1 for the forces, phono3py 4.13 for three-phonon scattering and the Boltzmann equation, FourPhonon 1.3 for four-phonon scattering, and our own scripts for the sum over the three lowest branches, isotope scattering (by Tamura's formula), relaxations, force constants and T-matrix", "steps": ["The defect's spin and starting structure were taken from a separate search of ours in VASP, among several structures. By that search's energies in r²SCAN+rVV10, set against HSE06's band edges, this is its stable charge for Fermi levels from 0 to 0.63 eV above the valence-band top, in a gap of 1.76 eV.", "It was relaxed in r²SCAN in supercells of 64 and 216 sites, and from r²SCAN's structure in HSE06 and in PBEsol in 64, each at that method's own lattice constants, in a uniform background charge. Since one k-point can distort a defect in the small supercell, r²SCAN relaxed it there with 4 symmetric ones, and the force that one alone then leaves was taken out of the other two methods' relaxations. Its distances and stretching constants are given for the large supercell in r²SCAN, and for the small one in the other two.", "In each of those, force constants were calculated for the guest and its first neighbours, and for any far-moved or spin-bearing atoms and their neighbours, by moves of ±0.02 Å, with symmetry used for equivalent atoms. In r²SCAN's small supercell that was done for the nearest 19 atoms, out to about the second neighbours, and every method takes the outer ones' part from there. HSE06 and PBEsol take the change from the small supercell to the large one from r²SCAN. Further out, to about 12 Å, the change in the force constants comes from the defect's strain and the pure crystal's third-order constants.", "Each phonon's rate of scattering is the T-matrix's, which holds to all orders for one defect in an endless crystal (after Mingo and others, 2010). It's averaged over the defect's orientations, multiplied by the concentration, and added to the phonon's other rates. A rate that is given for a frequency is a weighted mean over the phonons within about 12% of it, each scaled to it as the fourth power (or within about 20% and as the square, for the pure crystal's). So near a sharp resonance it can be far from the rate at that very frequency. Mass and bonds interfere, so their separate parts don't add up to the whole. A resonance here is a frequency at which one scattering channel's phase shift rises through an odd multiple of π/2, where that channel scatters as strongly as it can. It may be sharp or very broad, and is counted only if the shift goes on by at least 0.1π before it falls back. The shifts are found with the crystal's spectrum smoothed over about 0.2% of its highest frequency, so a resonance that needs a sharper feature of that spectrum, such as a flat band's edge, isn't counted. In 200 tests on coarser grids of frequencies and wavevectors, 96% gave the same result within 3%. In the others the lowest resonance moved by up to 60%, or was found on only one grid.", "The pure crystal was relaxed in each method, at 0 K and with no thermal expansion. HSE06's was relaxed in r²SCAN with the hybrid's change in the forces and stress added, as found in a supercell of 64 atoms.", "Its harmonic force constants come from moving each atom by ±0.02 Å, in r²SCAN in a supercell of 216 atoms. HSE06's and PBEsol's are those, plus the method's own difference from r²SCAN in 64 atoms. Each supercell has one k-point, away from Γ, and a cutoff of 420 eV. The dipoles' long-range part has VASP's Born charges in PBEsol, and the electronic permittivity in r²SCAN from our DFT code. It's multiplied by 1.05 in HSE06 and 0.91 in PBEsol, as fitted to their distant force constants.", "Its third- and fourth-order constants were fitted to the forces in small, randomly shaken supercells, in r²SCAN and in PBEsol. HSE06 has no fit of its own. It takes r²SCAN's, with the third order multiplied by 1.04, the ratio of the two methods' cubic forces in one shaken supercell.", "The conductivity is the lattice's alone, with three-phonon, four-phonon and natural isotope scattering, and is a mean over directions unless one is named. Relaxation times were summed over a mesh of 29,791 wavevectors, except in the three lowest branches, which our own script summed over 6,000 distinct ones that crowd towards Γ. There the three- and four-phonon rates are interpolated, with the three-phonon ones near Γ calculated on meshes two and four times as fine. For longer waves than were calculated, both are taken to fall as the square of the frequency. What the full solution of the Boltzmann equation adds to the relaxation times' result was taken from a mesh of 9,261 wavevectors, and the tunnelling between branches was added."], "known_error": "This method missed our pass mark against measurements at 300 K. For 11 impurities that give few free carriers, r²SCAN's added thermal resistivity is typically off by a factor of 1.6, either way, where the mark was 1.5. The worst three are off by 2.5 to 3, and the conductivity itself typically by 22%. Of 21 pairs of their samples that differ clearly, 15 are in the right order. A twelfth impurity gave no result. It's much worse for dopants that give free carriers. For five in Si, 3C-SiC and GaN, the measured added resistivity is typically four times r²SCAN's, and can be far more, probably because the carriers' own scattering is left out. So these values aren't those of a crystal with that many free carriers. The change in the force constants is cut off beyond the nearest atoms, in every method alike. Against r²SCAN's own forces for a frozen sound wave, on ten dopants, that put the bonds' part of the scattering off by about 10% in the middle of the acoustic band, and by a typical factor of 1.5 (2.7 at worst) at the lowest frequencies tested, either way. Against published calculations of 12 defects, r²SCAN's added resistivity is within 40% for nine. For three shallow dopants it's about two to four times smaller than theirs, which we haven't explained."}, "results": {"r²SCAN": {"mean_conductivity_at_300_K_without_free_carriers_W_per_m_K": {"pure": 62.6, "1e17 per cm³": 62.1, "1e18 per cm³": 57.8, "1e19 per cm³": 38.1, "1e20 per cm³": 14.0, "1e21 per cm³": 4.25}, "defects_per_cm3_that_lower_it_by": {"a tenth": 1.4e+18, "half": 1.7e+19}, "with_1e20_defects_per_cm3": {"fall_at_300_K_percent": 78, "added_thermal_resistivity_at_300_K_m_K_per_kW": 56, "conductivity_at_300_K_with_part_of_the_scattering_W_per_m_K": {"the change of mass alone": 32.2, "the change of the bonds alone": 13.4}, "other_conductivities_W_per_m_K": {"at 200 K": {"pure": 104, "with_defects": 17.9}, "at 400 K": {"pure": 42.9, "with_defects": 11.7}, "at 600 K": {"pure": 25.1, "with_defects": 9.13}, "with boundaries that limit free paths to 20 nm, at 300 K": {"pure": 6.33, "with_defects": 3.31}, "with boundaries that limit free paths to 100 nm, at 300 K": {"pure": 17.9, "with_defects": 5.43}, "with boundaries that limit free paths to 1000 nm, at 300 K": {"pure": 42.6, "with_defects": 8.46}}, "below_which_half_of_the_heat_is_carried_by_relaxation_times_at_300_K": {"frequency_THz": {"pure": 1.9}, "free_path_nm": {"pure": 350}}, "mean_scattering_rates_of_phonons_at_300_K_per_ns": {"0.5 THz": {"by_the_defects": 0.41, "by_their_mass_alone": 0.048, "by_their_bonds_alone": 0.39, "in_the_pure_crystal": 1.5}, "1 THz": {"by_the_defects": 8.9, "by_their_mass_alone": 0.76, "by_their_bonds_alone": 14, "in_the_pure_crystal": 2.8}, "1.5 THz": {"by_the_defects": 82, "by_their_mass_alone": 4.5, "by_their_bonds_alone": 130, "in_the_pure_crystal": 8.6}, "2 THz": {"by_the_defects": 98, "by_their_mass_alone": 17, "by_their_bonds_alone": 94, "in_the_pure_crystal": 19}, "3 THz": {"by_the_defects": 120, "by_their_mass_alone": 78, "by_their_bonds_alone": 120, "in_the_pure_crystal": 14}}}, "lowest_resonance": {"frequency_THz": 3.1}, "the_guest's_neighbours": [{"to": "2 Al", "distance_Å": 1.74, "stretching_constant_eV_per_Å2": 16.9}, {"to": "2 Al", "distance_Å": 3.83, "stretching_constant_eV_per_Å2": -0.5}], "Sb's_neighbours_in_the_pure_crystal": [{"to": "4 Al", "distance_Å": 2.68, "stretching_constant_eV_per_Å2": 5.0}], "principal_stiffnesses_against_moving_that_atom_alone_eV_per_Å2": {"O": [2.8, 6.4, 32.9], "Sb in the pure crystal": [9.1, 9.1, 9.1]}}, "PBEsol": {"mean_conductivity_at_300_K_without_free_carriers_W_per_m_K": {"pure": 40.7, "1e17 per cm³": 40.3, "1e18 per cm³": 37.7, "1e19 per cm³": 26.3, "1e20 per cm³": 10.7, "1e21 per cm³": 3.39}, "defects_per_cm3_that_lower_it_by": {"a tenth": 1.5e+18, "half": 2.2e+19}, "with_1e20_defects_per_cm3": {"fall_at_300_K_percent": 74, "added_thermal_resistivity_at_300_K_m_K_per_kW": 68, "conductivity_at_300_K_with_part_of_the_scattering_W_per_m_K": {"the change of mass alone": 26.6, "the change of the bonds alone": 10.4}, "other_conductivities_W_per_m_K": {"at 200 K": {"pure": 68.7, "with_defects": 14.0}, "at 400 K": {"pure": 28.0, "with_defects": 8.93}, "at 600 K": {"pure": 16.6, "with_defects": 6.79}, "with boundaries that limit free paths to 20 nm, at 300 K": {"pure": 5.02, "with_defects": 2.75}, "with boundaries that limit free paths to 100 nm, at 300 K": {"pure": 12.2, "with_defects": 4.27}, "with boundaries that limit free paths to 1000 nm, at 300 K": {"pure": 25.9, "with_defects": 6.45}}, "below_which_half_of_the_heat_is_carried_by_relaxation_times_at_300_K": {"frequency_THz": {"pure": 1.3}, "free_path_nm": {"pure": 400}}, "mean_scattering_rates_of_phonons_at_300_K_per_ns": {"0.5 THz": {"by_the_defects": 0.71, "by_their_mass_alone": 0.059, "by_their_bonds_alone": 0.73, "in_the_pure_crystal": 1.7}, "1 THz": {"by_the_defects": 19, "by_their_mass_alone": 0.96, "by_their_bonds_alone": 57, "in_the_pure_crystal": 3.1}, "1.5 THz": {"by_the_defects": 110, "by_their_mass_alone": 7.8, "by_their_bonds_alone": 98, "in_the_pure_crystal": 17}, "2 THz": {"by_the_defects": 110, "by_their_mass_alone": 32, "by_their_bonds_alone": 110, "in_the_pure_crystal": 35}, "3 THz": {"by_the_defects": 200, "by_their_mass_alone": 130, "by_their_bonds_alone": 160, "in_the_pure_crystal": 35}}}, "lowest_resonance": {"frequency_THz": 2.8}, "the_guest's_neighbours": [{"to": "2 Al", "distance_Å": 1.75, "stretching_constant_eV_per_Å2": 16.1}, {"to": "2 Al", "distance_Å": 3.8, "stretching_constant_eV_per_Å2": -0.5}], "Sb's_neighbours_in_the_pure_crystal": [{"to": "4 Al", "distance_Å": 2.67, "stretching_constant_eV_per_Å2": 5.0}], "principal_stiffnesses_against_moving_that_atom_alone_eV_per_Å2": {"O": [2.2, 6.1, 30.8], "Sb in the pure crystal": [8.7, 8.7, 8.7]}}}, "structure": {"host": {"cell_in_Å": {"r²SCAN": {"a": 6.184}, "PBEsol": {"a": 6.169}}, "sites_in_r²SCAN": [["Al", "4a", 0.0, 0.0, 0.0], ["Sb", "4c", 0.25, 0.25, 0.25]], "starting_structure": "a measured one from the Crystallography Open Database"}, "the_guest's_place_in_r²SCAN_as_fractions_of_the_cell": [0.25, 0.251, 0.097], "nearby_atoms_in_r²SCAN_in_Å_from_the_guest_with_x_along_a_and_y_in_the_plane_of_a_and_b": [["O", 0.0, 0.0, 0.0], ["Al", -1.16, -1.16, -0.6], ["Al", 1.16, 1.16, -0.6], ["Sb", -3.04, 0.03, -2.13], ["Sb", -0.03, 3.04, -2.13], ["Sb", 0.02, -3.04, -2.13], ["Sb", 3.04, -0.03, -2.13], ["Al", 1.86, -1.86, 2.78], ["Al", -1.86, 1.86, 2.79], ["Sb", 2.87, 2.87, 0.88], ["Sb", -2.87, -2.87, 0.88], ["Al", -1.59, 1.58, -3.73], ["Al", 1.58, -1.58, -3.73], ["Sb", 3.13, -3.14, 0.89], ["Sb", -3.13, 3.14, 0.9]]}, "notes": {"on all the methods": ["These values are for this defect alone, spread at random, with no clusters or precipitates. The higher concentrations may be far more than the crystal can dissolve.", "A charged defect comes with free carriers or with other defects that balance its charge, and their own scattering is left out, as is any heat that carriers conduct. For a shallow dopant, the free carriers can scatter more than the dopant does.", "The charge's pull on the ions is included only within the supercell. In 16 tests in r²SCAN, carrying it on to 11 Å by Coulomb's law typically raised the added resistivity by about 10% (from −4 to +21%), so it's probably a little low here, unless other charges screen that pull. The rates at the lowest frequencies typically rose by half, and at most nearly threefold, while some others fell. In 56 more tests it moved the lowest resonance by over 10% in about a tenth, and at most by a factor of two.", "In r²SCAN the guest has moved 0.9 Å off the site of the Sb that it replaces, so it isn't a plain substitution.", "Spin–orbit coupling is left out.", "In r²SCAN, the added resistivity at 1e20 per cm³ changes by 1.6% without the finest mesh of wavevectors, by relaxation times, and by 0.27% if the second neighbours' own force constants come from the strain alone.", "The pure crystal's own force constants and scattering rates were calculated once beforehand, in 218 core-hours, which the runs below leave out.", "VASP prints its BRMIX warning once in a charged cell's first, rough run, since that starts from neutral atoms' density. That one is harmless."]}, "run_times": ["r²SCAN relaxation in VASP, 4 runs (64 to 216 atoms): 925 to 1,749 s each on 32 vCPUs (AMD EPYC, Intel Xeon).", "r²SCAN relaxation in VASP (64 atoms): 119 s on 16 vCPUs (AMD EPYC).", "r²SCAN force constants in VASP (64 atoms): 2,254 s on 16 vCPUs (AMD EPYC).", "the change in the force constants, and the supercell's stability, 8 runs: 1 to 3 s each on 4 vCPUs (AMD EPYC).", "r²SCAN force constants in VASP, 7 runs (216 atoms): 1,775 to 3,748 s each on 32 vCPUs (AMD EPYC, Intel Xeon).", "the T-matrix, and the Boltzmann equation in phono3py, 3 runs: 279 to 308 s each on 16 vCPUs (AMD EPYC, Intel Xeon).", "the scattering's phase shifts, for any resonances, 3 runs: 66 to 91 s each on 16 vCPUs (AMD EPYC).", "HSE06 relaxation in VASP (64 atoms): 612 s on 16 vCPUs (AMD EPYC).", "HSE06 force constants in VASP, 3 runs (64 atoms): 780 to 2,643 s each on 16 vCPUs (AMD EPYC, Intel Xeon).", "PBEsol relaxation in VASP (64 atoms): 202 s on 16 vCPUs (Intel Xeon).", "PBEsol force constants in VASP (64 atoms): 608 s on 16 vCPUs (AMD EPYC)."]}